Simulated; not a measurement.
{"formula": "AgHg2NpO6", "space_group": "P-1", "property": "Bader charges", "method": {"name": "r²SCAN+rVV10, with Bader's analysis of the density", "program": "our DFT code", "known_error": "In our tests on over 100 crystals, our DFT code's and VASP's mean charges of an element differed by 0.01 e in the median, and by about 0.3 e at most, in perchlorates, where our DFT code's match a calculation with all the electrons."}, "notes": ["Sites are numbered by element in the order of the structure's list, and are given only where an element's atoms differ by 0.05 e or more.", "A Bader charge is not an oxidation state: in a salt it's usually smaller, and in an alloy it also counts how the atoms share the space.", "Our own script averages the atoms' charges, and gives any maximum of the density on a bond between two like atoms of a non-metal or metalloid to those atoms.", "The values leave out spin–orbit coupling.", "The remaining notes are on the crystal's structure and ground state.", "Where empty 5f levels set the gap, that in r²SCAN+rVV10 can be far narrower than a hybrid functional's, and we haven't tested it against measurement."], "caution": "The crystal's structure or ground state is in some doubt; see the notes after the results.", "values": {"mean_charges_e": {"Ag": 0.75, "Hg": 1.03, "Np": 2.92, "O": -0.96}, "charges_of_unlike_sites_e": {"O1": -1.01, "O2": -0.95, "O3": -0.9}, "mean_basin_volumes_Å3": {"Ag": 17.7, "Hg": 19.6, "Np": 13.3, "O": 13.0}}, "structure": {"cell": {"a": 5.224, "b": 6.087, "c": 6.279, "alpha": 100.22, "beta": 118.83, "gamma": 110.61}, "sites": [["Ag", "1a", 0, 0, 0], ["Hg", "2i", 0.483, 0.1632, 0.7379], ["Np", "1g", 0, 0.5, 0.5], ["O", "2i", 0.0943, 0.8893, 0.7102], ["O", "2i", 0.1235, 0.6344, 0.2697], ["O", "2i", 0.4428, 0.5987, 0.7541]], "relaxed_in": "r²SCAN+rVV10", "starting_structure": "a calculated one from the Alexandria database"}, "ground_state": {"method": "r²SCAN+rVV10", "program": "our DFT code", "energy_above_hull_meV_per_atom": 59, "magnetic_order": "none"}, "notes_on_the_results": {"notes": ["The remaining notes are on the crystal's structure and ground state.", "The crystal's strongest bonds, judged by their lengths, formed layers before its relaxation, and now form a three-dimensional network."]}, "run_times": {"this_property": ["Our DFT code, r²SCAN+rVV10 single point with Bader charges (10 atoms, 252 k-points): 8 s on 16 vCPUs (AMD EPYC)."]}}